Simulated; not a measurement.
{"formula": "Bi4Se3S3", "space_group": "Pmc2_1", "property": "doping limits", "method": {"name": "r²SCAN+rVV10 supercells of the charged native defects, at one k-point, corrected for their size, and set against HSE06's band edges", "program": "VASP 6.6.1, with our DFT code for the band edges and the permittivity, and pydefect 0.10.1 for the correction", "known_error": "Where two crystals' limits differed by 0.75 eV or more, the one with the lower value had reached the higher measured carrier density in 26 of 26 p-type pairs, mostly against three oxides, and 36 of 47 n-type ones, and in wide gaps the limits can be too hopeful by 0.7 eV or more."}, "notes": ["A limit is the Fermi level at which the first of these native defects costs nothing, and says nothing of whether a dopant dissolves or is shallow.", "The remaining notes are on the crystal's structure and ground state.", "Without spin–orbit coupling, the gap in r²SCAN+rVV10 of a compound of Pb, Bi or Po can be far wider than the real one, as it is in PbTe and Bi₂Te₃.", "With spin–orbit coupling a gap in r²SCAN+rVV10 is usually too narrow, so it needn't be nearer the real one than the gap without."], "caution": "Some of these results are doubtful; see the notes after them.", "structure": {"cell": {"a": 4.062, "b": 11.312, "c": 11.572}, "sites": [["Bi", "2a", 0, 0.0877, 0], ["Bi", "2a", 0, 0.2911, 0.3265], ["Bi", "2b", 0.5, 0.2114, 0.6505], ["Bi", "2b", 0.5, 0.4215, 0.9702], ["Se", "2a", 0, 0.0469, 0.7099], ["Se", "2a", 0, 0.3846, 0.5433], ["Se", "2b", 0.5, 0.1177, 0.4337], ["S", "2a", 0, 0.3075, 0.8651], ["S", "2b", 0.5, 0.1991, 0.1063], ["S", "2b", 0.5, 0.4456, 0.2738]], "relaxed_in": "r²SCAN+rVV10", "starting_structure": "a calculated one from the Materials Project"}, "values": {"host_band_gap_eV": 1.68, "p_type_limit_above_valence_band_eV": 0.41, "n_type_limit_below_conduction_band_eV": 0.11, "growth_for_these_limits": "the best for each doping"}, "ground_state": {"method": "r²SCAN+rVV10", "program": "our DFT code", "energy_above_hull_meV_per_atom": 11, "magnetic_order": "none"}, "notes_on_the_results": {"notes": ["The limits are from vacancies of Bi, Se and S; interstitial Bi, Se and S; the antisites S on Bi, Se on Bi, Bi on S and Bi on Se. Of the sites of Bi, only three were calculated. Net charges are in brackets, with any spin. With its electrons paired, each is taken at its usual charges. Unpaired electrons are tried where one of those states has a level for them. A listed state needn't be the defect's stable one anywhere in the gap, and at a high charge may include carriers that the host traps beside it. The supercell has 60 atoms, and its images lie 11.3 Å apart. There, at one mean-value k-point, away from Γ, VASP relaxed 43 defect structures with PBEsol, and then, with r²SCAN+rVV10, each defect's best at each charge that it held. A relaxation stops, often at its first step in the second functional, once it is predicted to gain under 4 meV more in the first or 8 meV in the second, and that gain is counted. One that runs out of steps may have up to 50 meV left. The size correction (after Kumagai and Oba) uses a static permittivity of 20 to 107 by axis.", "Aligned by the mean electrostatic potential, HSE06's valence-band top lies 0.23 eV below r²SCAN+rVV10's, and its conduction-band bottom 0.08 eV above r²SCAN+rVV10's, whose gap is 1.38 eV with the supercell's settings. These values leave out spin–orbit coupling, which narrows the ground state's gap by 0.51 eV. The chemical potentials are bounded by the crystal's competing phases, calculated in our DFT code with r²SCAN+rVV10 at 0 K. Any lower form of its own formula is ignored. These energies put the crystal 11 meV per atom above its competing phases of other formulas, which is within the functional's error, so it is taken as level with them, which narrows the chemical potentials' range or fixes them.", "p-type limit: 0.41 eV, counted from the valence-band top into the gap. With the Fermi level there, the S vacancy (2+) costs nothing. This is with chemical potentials, counted from the elements at 0 K, of −1.10 eV for Bi, 0.00 eV for Se and −0.02 eV for S, in equilibrium with elemental Se, solid Bi₂S₃ from the Materials Project and solid Bi₂Se₂S (structure by analogy). The limit depends on how stable solid Bi₂Se₂S really is, for which only a predicted structure was used.", "In that growth, with the Fermi level at the valence-band top, the formation energies, in the order in which the donors would pin it, are −0.82 eV for the S vacancy (2+), −0.66 eV for the Se vacancy (2+), −0.94 eV for interstitial Bi (5+), −0.13 eV for Se on Bi (+), −0.21 eV for interstitial Bi (3+), 0.13 eV for interstitial Bi (4+, spin 1/2), 0.30 eV for S on Bi (+) and 0.96 eV for interstitial Bi (2+, spin 1/2). Where a defect costs more at a greater charge, by these energies it never takes that charge with the Fermi level in the gap. Around the S vacancy (2+), its 3 nearest Bi (at first 2.74 Å away) move about 0.4 Å outwards.", "n-type limit: 0.11 eV, counted from the conduction-band bottom into the gap. With the Fermi level there, the Bi vacancy (3−) costs nothing. By HSE06's edges that is too near the edge to tell whether n-type doping is hindered. This is with chemical potentials, counted from the elements at 0 K, of 0.00 eV for Bi, −0.73 eV for Se and −0.76 eV for S, in equilibrium with elemental Bi, solid Bi₂S₃ from the Materials Project and solid Bi₂Se₂S (structure by analogy).", "In that growth, with the Fermi level at the conduction-band bottom, the formation energies, in the order in which the acceptors would pin it, are −0.34 eV for the Bi vacancy (3−), 0.29 eV for the S vacancy (2−), 0.80 eV for the Se vacancy (2−), 0.43 eV for Bi on S (−), 0.43 eV for Bi on Se (−), 1.13 eV for interstitial S (2−), 1.47 eV for interstitial Se (2−), 0.88 eV for the S vacancy (−, spin 1/2), 1.90 eV for interstitial S (−, spin 1/2) and 2.08 eV for interstitial Se (−, spin 1/2). Around the Bi vacancy (3−), its 3 nearest S (at first 2.69 to 2.94 Å away) move by up to 0.4 Å outwards and 0.2 Å inwards, and its 3 nearest Se (at first 2.87 to 3.18 Å away) move by under 0.05 Å on average.", "The Se vacancy (−) is left out, since it doesn't hold that charge here, and gives electrons to the conduction band or to distant atoms. Whether a defect holds a charge was tested only in PBEsol or r²SCAN, so a state that is left out might be held with the Fermi level between r²SCAN's band edge and HSE06's. A hole or an electron in a wide orbital that is made of a band's own states is taken to move with that band's edge from r²SCAN to HSE06. The formation energies above include that change, which is 0.23 eV for interstitial Bi (4+, spin 1/2)."]}, "run_times": {"this_property": ["Our DFT code, r²SCAN single point, 2 runs (20 atoms): 25 s (20 k-points) and 49 s (84 k-points) on 4 vCPUs (AMD EPYC).", "Our DFT code, r²SCAN single point with band energies, 2 runs (20 atoms, 20 k-points): 19 s (bands at 18 k-points) and 28 s (bands at 59 k-points) on 16 vCPUs (AMD EPYC).", "Our DFT code, r²SCAN single point with band energies, 2 runs (20 atoms): 31 s (20 k-points, bands at 7 k-points) and 41 s (63 k-points, bands at 4 k-points) on 4 vCPUs (AMD EPYC).", "Our DFT code, HSE06 single point with band energies (20 atoms, 32 k-points, bands at 3 k-points): 3.5 min on 32 vCPUs (AMD EPYC).", "Our DFT code, r²SCAN DFPT Γ-point phonons, permittivity and Born charges with their ground state (20 atoms, 40 k-points, further k-points of its own for the field's response): 5.7 min on 16 vCPUs (AMD EPYC).", "pydefect, finite-size charge corrections, 61 runs: 2 to 4 s each on 4 vCPUs, summing to 3.0 min.", "Its runs, timed or not, include those on the perfect crystal, and any on an element, but not those behind its hull of competing phases."]}}